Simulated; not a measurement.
{"formula": "MgZnNI", "space_group": "Pnma", "property": "band gap", "method": {"name": "HSE06, without phonons or spin–orbit coupling, but for the values that name the coupling", "program": "dft", "known_error": "In our tests on 150 semiconductors to which it gave 1 to 4 eV, HSE06 missed the measured gap by 0.3 eV on average, and was up to about 1 eV too narrow in ionic ones."}, "notes": ["The change that spin–orbit coupling makes to the gap is from HSE06 made self-consistent with it.", "In our tests on 16 gaps under 4 eV, HSE06 with the coupling was 0.2 eV narrower than measured on average, and it can be 1 eV narrower in an ionic crystal.", "Coordinates of k are in the reciprocal axes of the conventional cell."], "structure": {"cell": {"a": 6.659, "b": 6.071, "c": 8.229}, "sites": [["Mg", "4c", 0.1492, 0.25, 0.3145], ["Zn", "4a", 0, 0, 0], ["N", "4c", 0.448, 0.25, 0.3738], ["I", "4c", 0.424, 0.25, 0.8762]], "relaxed_in": "r²SCAN", "starting_structure": "a calculated one, made by putting other elements into a structure from the Materials Project or the Crystallography Open Database and relaxing it with the learned potential PET-OMat"}, "values": {"band_gap_eV": 3.62, "gap_type": "indirect, but nearly direct", "valence_top_at": "zone-boundary point k = (0, 0.5, 0)", "conduction_bottom_at": "Γ", "least_direct_gap_eV": 3.64, "least_direct_gap_at": "Γ", "band_gap_with_spin_orbit_eV": 3.45, "gap_type_with_spin_orbit": "indirect", "least_direct_gap_with_spin_orbit_eV": 3.53}, "ground_state": {"method": "r²SCAN", "program": "dft", "energy_above_hull_meV_per_atom": 2, "band_gap_eV": 3.06, "band_gap_with_spin_orbit_eV": 2.97, "magnetic_order": "none"}, "run_times": {"this_property": ["HSE06 single point with band energies, 2 runs (16 atoms): 14 s (18 k-points, bands at 2 k-points) and 18 s (3×3×3 k-mesh, bands at 7 k-points) on 16 vCPUs (AMD EPYC).", "HSE06+SOC single point with band energies (16 atoms, 18 k-points, bands at 2 k-points): 80 s on 32 vCPUs (Intel Xeon).", "Together these used 51 vCPU-minutes."]}}